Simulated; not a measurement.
{"formula": "CdCl2", "space_group": "R-3m", "property": "an insulator's gap by self-consistent GW, with excitons in the screening", "method": {"name": "QSGW with the vertex, starting from the crystal as relaxed in r²SCAN+rVV10", "program": "VASP 6.6.1; our DFT code", "as_run": ["QSGW with the vertex, by VASP on top of our DFT code's G₀W₀, on the structure that r²SCAN+rVV10 relaxed in our DFT code, without spin–orbit coupling or phonons. Starting from HSE06, the levels and orbitals are iterated in both G and the screening, first plainly and then with the attraction between electrons and holes in the screening."], "by_quantity": ["band gap, least direct gap: QSGW with the vertex"], "in_general": "Quasiparticle self-consistent GW, with a vertex that adds the attraction between electrons and holes to its screening, and so removes most of plain QSGW's excess. A like method missed measured gaps by 0.3 eV on average over 101 crystals (Großmann and colleagues, 2025). Spin–orbit coupling and phonons, which both narrow gaps, are left out. Our DFT code calculates the first step and VASP the further cycles. Our own scripts extrapolate the first step in plane waves and k-points, add the cycles' change, corrected for their coarse mesh, and interpolate onto denser bands.", "caveats": ["The vertex's step is from 16 k-points, with 13 filled bands and 48 empty ones. The numerical error is about ±0.19 eV, its largest part from the vertex's bands and cycles."]}, "notes": ["QSGW with the vertex, by VASP on top of our DFT code's G₀W₀, on the structure that r²SCAN+rVV10 relaxed in our DFT code, without spin–orbit coupling or phonons. Starting from HSE06, the levels and orbitals are iterated in both G and the screening, first plainly and then with the attraction between electrons and holes in the screening.", "The attraction between electrons and holes makes the electrons screen more strongly, and that is what narrows the gap."], "structure": {"cell": {"a": 3.833, "c": 17.451}, "sites": [["Cd", "3a", 0, 0, 0], ["Cl", "6c", 0, 0, 0.2511]], "relaxed_in": "r²SCAN+rVV10", "starting_structure": "a measured one from the Crystallography Open Database"}, "values": {"band_gap_by_QSGW_with_the_vertex_in_eV": 6.21, "least_direct_gap_by_QSGW_with_the_vertex_in_eV": 6.39}, "notes_on_the_results": {"notes": ["Band gap by QSGW with the vertex: 6.21 eV, indirect, from the zone-boundary point k = (0, 0.5, 1) to Γ. The least direct gap is 6.39 eV, at Γ. Here k is in the reciprocal axes of the conventional cell.", "Between the two edge states HSE06 gives a gap of 4.92 eV, one step of GW from it gives 6.23, QSGW gives 6.91 and QSGW with the vertex gives 6.21."], "on_the_method": {"uncertainty_of_the_calculation": {"band gap": "0.19 eV"}}}, "run_times": {"this_calculation": ["Our DFT code, G₀W₀@HSE06 quasiparticle energies with their ground state, 2 runs (3 atoms, 185 bands, 100 eV screening cutoff): 48 s (32 k-points) and 5.7 min (108 k-points) on 4 vCPUs (AMD EPYC).", "Our DFT code, G₀W₀@r²SCAN quasiparticle energies with their ground state, 4 runs (3 atoms, 2×2×2 k-mesh): from 10 s (185 bands, 100 eV screening cutoff) to 3.8 min (1,361 bands, 400 eV screening cutoff) on 4 vCPUs (AMD EPYC), summing to 5.2 min.", "Our DFT code, r²SCAN+rVV10 single point with band energies (3 atoms, 196 k-points, bands at 14 k-points): 3 s on 4 vCPUs (AMD EPYC)."]}}